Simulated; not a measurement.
{"formula": "Fe2CoGa", "space_group": "P4/mmm", "property": "magnetic moments under pressure", "method": {"name": "r²SCAN, from cells of slightly less and more volume with the shape and atoms relaxed, at 0 K", "program": "dft", "known_error": "In our tests of r²SCAN on three strongly magnetic metals, the net moment's fall with pressure was within 12% of the measured one in two of them, but three times too small in YFe₂, and in 29 crystals whose d ln m/d ln V was 1 or more, another meta-GGA found no magnetic order in half, and typically differed by a factor of two in the rest."}, "notes": ["The remaining notes are on the crystal's structure and ground state.", "r²SCAN puts the magnetic metals Cr, Fe and Co too low in energy beside many of their compounds, so one that has been made can seem unstable, most of all where that element is among its competing phases.", "r²SCAN can give a metal moments that are too large, or that the real one lacks, and can choose the wrong order."], "values": {"log_moment_slope_with_log_volume": 0.74, "hydrostatic_bulk_modulus_GPa": 158}, "structure": {"cell": {"a": 3.6, "c": 3.711}, "sites": [["Fe", "2e", 0, 0.5, 0.5], ["Co", "1a", 0, 0, 0], ["Ga", "1c", 0.5, 0.5, 0]], "relaxed_in": "r²SCAN", "starting_structure": "a calculated one from the Alexandria database"}, "ground_state": {"method": "r²SCAN", "program": "dft", "energy_above_hull_meV_per_atom": 53, "magnetic_order": "ferromagnetic"}, "notes_on_the_results": {"notes": ["With 2% less and more volume (steps of 0.02 in ln V), and the shape and atoms relaxed, in the same magnetic order, the pressure changes by +3.29 and −3.02 GPa, which is a bulk modulus of 158 GPa. Each 1% of volume changes a by 0.36% and c by 0.28%.", "The integral of the spin density's size, which is 1.97 μB per atom, changes by −1.52% when squeezed and by +1.45% when stretched, so d ln m/d ln V is 0.74. The net moment changes by −0.089 and +0.084 μB per formula unit."]}, "run_times": {"this_property": ["r²SCAN relaxation in a fixed cell, 5 runs (4 atoms, 4,312 k-points, spin-polarised, 1 step): 11 to 15 s each on 16 vCPUs (AMD EPYC), summing to 64 s."]}}